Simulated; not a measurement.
{"formula": "Y6Sb2Te3S", "space_group": "C2/m", "property": "relaxed structure and formation energy", "method": {"name": "r²SCAN+rVV10", "program": "dft"}, "notes": ["A learned potential took the relaxation's first steps, and DFT finished it. No distortion of lower symmetry was looked for, except any that an order of spins or orbitals brings, so the crystal may be unstable against one.", "The values with spin–orbit coupling rest on a further run, with no atom moved. All the others leave it out.", "The hull is built from a list of measured and predicted phases of these elements, in the same method. Most of those were relaxed by a learned potential and then loosely by DFT, which in a few left the potential's cell as it was.", "In our tests the cohesive energies of 22 transition metals missed by 0.4 eV per atom on average, and a compound carries its elements' errors in proportion.", "The states at the Fermi level are averaged over about 0.1 eV.", "A label such as Y1 counts that element's sites, in the structure's order.", "Our list of phases has no other structure of this formula, so none was compared."], "structure": {"cell": {"a": 18.797, "b": 4.261, "c": 8.612, "beta": 103.99}, "sites": [["Y", "4i", 0.149, 0, 0.5786], ["Y", "4i", 0.167, 0, 0.0764], ["Y", "4i", 0.4998, 0, 0.2859], ["Sb", "4i", 0.334, 0, 0.1693], ["Te", "2a", 0, 0, 0], ["Te", "4i", 0.3292, 0, 0.6633], ["S", "2c", 0, 0, 0.5]], "relaxed_in": "r²SCAN+rVV10", "before_relaxation": {"source": "a calculated one from the Alexandria database", "space_group": "C2/m", "cell": {"a": 18.932, "b": 4.279, "c": 8.662, "beta": 103.95}, "sites": [["Y", "4i", 0.148, 0, 0.5773], ["Y", "4i", 0.1666, 0, 0.0761], ["Y", "4i", 0.4999, 0, 0.2864], ["Sb", "4i", 0.3338, 0, 0.1696], ["Te", "2a", 0, 0, 0], ["Te", "4i", 0.3287, 0, 0.6632], ["S", "2c", 0, 0, 0.5]]}}, "values": {"formation_energy_eV_per_atom": -1.645, "energy_above_hull_meV_per_atom": 34, "cohesive_energy_eV_per_atom": 5.17, "band_gap_eV": 0.0, "states_at_fermi_level_per_eV_per_atom": 0.3, "unenhanced_sommerfeld_coefficient_mJ_per_K2_per_mol_of_atoms": 0.7, "density_g_per_cm3": 5.91, "volume_Å3_per_atom": 27.89, "magnetic_order": "none", "formation_energy_with_spin_orbit_eV_per_atom": -1.641, "band_gap_with_spin_orbit_eV": 0.0, "states_at_fermi_level_with_spin_orbit_per_eV_per_atom": 0.3, "dimensions_of_bonding": 3, "is_polar": false, "nearest_neighbours_Å": {"Y–S": 2.72, "Y–Sb": 3.0, "Y–Te": 3.05}, "neighbours": {"Y1": "1 S at 2.72 Å, 2 Sb at 3.00 Å and 3 Te (2 at 3.08 and 1 at 3.29 Å) [YSTe₃, with angles of 81, 88, 97 and 178°]", "Y2": "3 Sb (2 at 3.00 and 1 at 3.05 Å) and 3 Te (1 at 3.05 and 2 at 3.08 Å)", "Y3": "2 S at 2.82 Å, 1 Sb at 3.03 Å, 3 Te (1 at 3.14 and 2 at 3.26 Å) and 1 Y at 3.69 Å", "Sb": "6 Y (4 at 3.00, 1 at 3.03 and 1 at 3.05 Å) [octahedron, angles 81 to 96°]", "Te1": "6 Y (2 at 3.05 and 4 at 3.26 Å) [TeY₆ octahedron, angles 82 to 98°]", "Te2": "6 Y (4 at 3.08, 1 at 3.14 and 1 at 3.29 Å) [TeY₆ octahedron, angles 78 to 99°]", "S": "6 Y (2 at 2.72 and 4 at 2.82 Å) [SY₆ octahedron, angles 82 to 98°]"}, "lowest_mixture_of_other_formulas": [{"formula": "Y2SbTe", "space_group": "R-3m", "share_of_atoms": 0.667, "formation_energy_eV_per_atom": -1.527, "structure_is_by_analogy": true}, {"formula": "Y2TeS", "space_group": "P6_3/mmc", "share_of_atoms": 0.333, "formation_energy_eV_per_atom": -1.982, "structure_is_by_analogy": true}], "energy_above_that_mixture_meV_per_atom": 34}, "notes_on_the_results": {"notes": ["Through its 3 Te and 1 S, Y1 shares edges with 5 Y, and corners with 10 Y (Y–S/Te–Y 88 to 180°). Through its 3 Te, Y2 shares edges with 3 Y, and corners with 9 Y (Y–Te–Y 88 to 180°). Through its 3 Te and 2 S, Y3 shares edges with 8 Y, and corners with 9 Y (Y–S/Te–Y 88 to 180°). That count leaves out Sb.", "The formation energy is relative to hcp Y (ferromagnetic in r²SCAN+rVV10, unlike the real metal; the moments lower that metal by about 40 meV per Y atom), rhombohedral Sb, trigonal Te and orthorhombic S₈.", "No lower state came from starting with parallel spins."], "on_the_method": {"known_error": "On compounds with a large volume per atom in our tests, it missed measured formation enthalpies by 0.06 eV per atom and volumes by 1.7% on average. Its competing phases and elements may have used any of our builds. Put on one zero, their energies agreed within 0.13 meV per atom in nine of ten, but about one magnetic run in fifty ended in another state."}}, "run_times": {"relaxation_and_ground_state": ["The learned potential PET-MAD, first guess at the structure, which DFT may not use (12 atoms): 11 s on 4 vCPUs (AMD EPYC).", "r²SCAN+rVV10 single point (12 atoms, 36 k-points, spin-polarised): 22 s on 4 vCPUs (AMD EPYC).", "r²SCAN+rVV10 single point, 4 runs (12 atoms): from 9 s (96 k-points, light settings) to 15 s (288 k-points) on 16 vCPUs (AMD EPYC), summing to 46 s.", "r²SCAN+rVV10 relaxation (12 atoms, 135 k-points, 5 steps): 20 s on 16 vCPUs (AMD EPYC).", "r²SCAN+rVV10 single point with band energies (12 atoms, 135 k-points, bands at 204 k-points): 22 s on 16 vCPUs (AMD EPYC).", "r²SCAN+rVV10 single point with density of states (12 atoms, 80 k-points, 640-point k-mesh for the density of states): 22 s on 16 vCPUs (AMD EPYC).", "r²SCAN+rVV10+SOC single point with density of states (12 atoms, 80 k-points, 640-point k-mesh for the density of states): 71 s on 16 vCPUs (AMD EPYC).", "Together these used 50 vCPU-minutes."]}}